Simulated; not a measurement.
{"formula": "Cs2OsCl6", "space_group": "Fm-3m", "property": "Bader charges", "method": {"name": "r²SCAN+rVV10, with Bader's analysis of the density", "program": "our DFT code", "known_error": "In our tests on over 100 crystals, our DFT code's and VASP's mean charges of an element differed by 0.01 e in the median, and by about 0.3 e at most, in perchlorates, where our DFT code's match a calculation with all the electrons."}, "notes": ["A Bader charge is not an oxidation state: in a salt it's usually smaller, and in an alloy it also counts how the atoms share the space.", "Our own script averages the atoms' charges, and gives any maximum of the density on a bond between two like atoms of a non-metal or metalloid to those atoms.", "The values leave out spin–orbit coupling.", "The remaining notes are on the crystal's structure and ground state.", "The ground state's two gaps alone don't show whether spin–orbit coupling has inverted the bands.", "Without a U, the gap in r²SCAN+rVV10 of a compound with moments on an open d shell can be several times too narrow.", "With spin–orbit coupling a gap in r²SCAN+rVV10 is usually too narrow, unless the bands are inverted, so it needn't be nearer the real one than the gap without.", "The magnetic orders were compared without spin–orbit coupling, which is strong on Os, and can change which is lowest.", "r²SCAN+rVV10 can choose the wrong magnetic order, or give one to a crystal that really has none."], "caution": "The crystal's structure or ground state is in some doubt; see the notes after the results.", "structure": {"cell": {"a": 10.124}, "sites": [["Cs", "8c", 0.25, 0.25, 0.25], ["Os", "4a", 0, 0, 0], ["Cl", "24e", 0.2317, 0, 0]], "relaxed_in": "r²SCAN+rVV10", "starting_structure": "a calculated one, made by putting other elements into a structure from the Materials Project or the Crystallography Open Database and relaxing it with the learned potential PET-OMat"}, "values": {"mean_charges_e": {"Cs": 0.87, "Os": 1.52, "Cl": -0.54}, "mean_basin_volumes_Å3": {"Cs": 34.6, "Os": 13.7, "Cl": 29.1}}, "ground_state": {"method": "r²SCAN+rVV10", "program": "our DFT code", "energy_above_hull_meV_per_atom": 0, "magnetic_order": "ferromagnetic", "kind_of_order_is_decided_in_this_method": false}, "notes_on_the_results": {"notes": ["The remaining notes are on the crystal's structure and ground state.", "A distortion to a lower symmetry strains the crystal by up to 0.2%, which is averaged out in the structure that is given.", "By the formula's charges, its Os has four 5d electrons, and in an octahedron spin–orbit coupling usually leaves such an ion with no moment (J = 0). So the real crystal may well have no moments on Os, and no order of them. In our tests K₂OsBr₆ and Ba₂YIrO₆ kept their moments even with the coupling, though both are really non-magnetic (Warzanowski et al., doi:10.1103/PhysRevB.108.125120, 2023; and Hammerath et al., arXiv:1707.06027, 2017)."]}, "run_times": {"this_property": ["Our DFT code, r²SCAN+rVV10 single point with Bader charges (9 atoms, 196 k-points, spin-polarised): 15 s on 16 vCPUs (AMD EPYC)."]}}